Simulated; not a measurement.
{"formula": "BaC2", "space_group": "I4/mmm", "property": "relaxed structure and ground state", "method": {"name": "HSEsol", "program": "dft", "in_general": "The crystal is relaxed with density functional theory in a plane-wave PAW code, using HSEsol, a hybrid of PBEsol with a quarter of exact exchange at short range, with spin. DFT starts from a learned potential's guess (PET-MAD or PET-OMat) where that lies near the starting structure, and from the starting structure too where the guess goes far. A few collinear magnetic orders are tried wherever a moment survives, and the relaxation keeps the starting symmetry unless such an order lowers it. All this is at 0 K, for perfectly ordered crystals, without zero-point energy, spin–orbit coupling, a Hubbard U or long-range dispersion forces. Here r²SCAN relaxes each crystal first and searches its magnetic orders. HSEsol then relaxes it again on a coarser k-mesh, and its energy is corrected to the usual mesh by the change that r²SCAN shows between the two. In HSE06, where we tested it, that leaves an error of about 2 meV per atom in an insulator, and up to 20 in a metal. Where both functionals give a crystal no moments and a gap of over 0.15 eV, and r²SCAN shows that the coarser mesh displaces its structure, that is corrected in the same way.", "caveats": ["HSEsol keeps HSE06's screening length, which HSE06's authors chose partly by its agreement with 13 solids' measured band gaps, and this crystal may have been among them."]}, "values": {"volume_Å3_per_atom": 22.31, "density_g_per_cm3": 4.0, "formation_energy_eV_per_atom": 0.078, "band_gap_eV": 2.65, "least_direct_gap_eV": 3.29, "magnetic_order": "none"}, "structure": {"cell": {"a": 4.322, "c": 7.167}, "sites": [["Ba", "2a", 0, 0, 0], ["C", "4e", 0, 0, 0.4128]], "relaxed_in": "HSEsol", "starting_structure": "a calculated one from the Materials Project", "before_relaxation": {"space_group": "I4/mmm", "cell": {"a": 4.407, "c": 7.269}, "sites": [["Ba", "2a", 0, 0, 0], ["C", "4e", 0, 0, 0.413]]}}, "notes_on_the_results": {"notes": ["Relaxed BaC₂: space group I4/mmm, 3 atoms in the primitive cell, 22.31 Å³ per atom, 4.00 g/cm³", "Neighbours: Ba has 10 C (2 at 2.96 and 8 at 3.12 Å). C has 1 C at 1.25 Å and 5 Ba (1 at 2.96 and 4 at 3.12 Å).", "Formation energy: 0.078 eV per atom, from bcc Ba (space group Im-3m) and graphite (space group P6_3/mmc).", "Magnetism: no moments.", "r²SCAN had relaxed the crystal to 23.14 Å³ per atom.", "Band gap (HSEsol): 2.65 eV, indirect, from a point near k = (0.36, 0, 0.57) to the zone-boundary point k = (0.5, 0.5, 0). The least direct gap is 3.29 eV, at the zone-boundary point k = (0.5, 0.5, 0). On this structure r²SCAN's gap is 1.82 eV, and its least direct gap is 2.57 eV. Here k is in the reciprocal axes of the conventional cell."]}, "run_times": {"this_calculation": ["r²SCAN single point, 4 runs (3 atoms): from 3 s (75 k-points) to 7 s (600 k-points) on 4 vCPUs, summing to 18 s.", "r²SCAN relaxation (3 atoms, 128 k-points, 4 steps): 5 s on 4 vCPUs (Intel Xeon Platinum 8488C).", "HSEsol relaxation (3 atoms, 75 k-points, 5 steps): 50 s on 16 vCPUs (Intel Xeon).", "r²SCAN single point with band energies, 3 runs (3 atoms, 128 k-points): from 9 s (bands at 90 k-points) to 9 s (bands at 7 k-points) on 4 vCPUs (Intel Xeon), summing to 27 s.", "HSEsol single point with band energies (3 atoms, 128 k-points, bands at 4 k-points): 27 s on 16 vCPUs (Intel Xeon).", "Together these used 24 vCPU-minutes."]}}